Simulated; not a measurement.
{"formula": "Mn3Co4Ge", "space_group": "I4/mmm", "property": "optical response and colour of a metal", "method": {"name": "r²SCAN", "program": "dft", "known_error": "In our tests on 21 metals, its reflectance near 633 nm missed the measured one by 4 percentage points in the median, but by 19 to 28 in copper, TiN and AuAl₂, and in an earlier test by 38 in VN."}, "notes": ["The spectrum is that of independent particles, without local fields or spin–orbit coupling. The free electrons' damping isn't calculated, but taken as 0.1 eV. The transitions between bands are smeared by 0.1 eV, and their lifetimes, which would smooth peaks and dips, are left out.", "A reflectance is a flat surface's at normal incidence, and the colour is that of its mirror reflection in daylight. They and ε are means over polarisations. The film is free-standing and has that mean ε, and the sunlight is AM1.5G. The sphere is far smaller than the wavelength, and a value for a range is a mean over photon energy. The dip is the lowest clear local minimum from 390 to 750 nm, and its place is only rough.", "These are the figures of the magnetic order that is given, and can change much with that order. The plasma energy and colour can be far off if the moments are false.", "The lowest plasmon is taken as the first energy at which ε₁ rises through zero with an ε₂ under 2, or under 5 if that zero is sharp. The strongest peak of energy loss can lie far higher. Over 8 eV ε₁ often grazes zero, so the plasmon can be many eV wide, and another zero could have counted. Its energy hasn't been tested against measurement.", "The remaining notes are on the crystal's structure and ground state.", "r²SCAN puts the magnetic metals Cr, Fe and Co too low in energy beside many of their compounds, so one that has been made can seem unstable, most of all where that element is among its competing phases.", "r²SCAN can give a metal moments that are too large, or that the real one lacks, and can choose the wrong order.", "r²SCAN's large moments on Mn made several metals' volumes over 5% too large in our tests."], "structure": {"cell": {"a": 4.016, "c": 11.394}, "sites": [["Mn", "2a", 0, 0, 0], ["Mn", "4e", 0, 0, 0.251], ["Co", "8g", 0, 0.5, 0.1255], ["Ge", "2b", 0, 0, 0.5]], "relaxed_in": "r²SCAN", "starting_structure": "a calculated one from the Alexandria database"}, "values": {"unscreened_plasma_energy_of_free_electrons_eV": 2.98, "least_unscreened_plasma_energy_over_polarisations_eV": 2.91, "polarisation_of_plasmon_and_onset": "none, as they are those of the mean ε", "lowest_plasmon_eV": 16.6, "interband_onset_eV": null, "reflectance_percent": {"450 nm": 54, "550 nm": 51, "633 nm": 41, "650 nm": 39}, "permittivity_at_633_nm": {"ε1": 15, "ε2": 10}, "dip_in_reflectance": {"wavelength_nm": 710, "reflectance_percent": 35}, "interband_ε2": {"0.5 eV": 71, "0.75 eV": 43, "1 eV": 24, "1.25 eV": 17, "1.5 eV": 12, "2 eV": 11, "3 eV": 26, "5 eV": 7.3}, "colour_CIELAB": {"L*": 76, "a*": -6, "b*": -5, "C*": 8}, "sunlight_absorbed_by_an_opaque_piece_percent": 47, "daylight_through_a_10_nm_film_percent": 20, "width_of_hyperbolic_range_eV": 0.0, "absorption_of_a_small_sphere_in_water_um2_per_um3": {"400 to 700 nm": 7.6, "700 to 1350 nm": 7.8}, "mean_interband_ε2_from_800_to_2500_nm": 30}, "ground_state": {"method": "r²SCAN", "program": "dft", "energy_above_hull_meV_per_atom": 37, "magnetic_order": "ferromagnetic"}, "notes_on_the_results": {"notes": ["The DFT code found the electrons' ground state again for the spectrum, with its own PAW datasets, at the structure that an earlier build had relaxed. The spectrum's ε₁ includes, at each photon energy, the part from the empty bands above those that are summed, and from the atoms' cores where their datasets allow that.", "The free electrons' plasma energy is 2.98 eV (2.9 across c and 3.1 along c). The mean ε₁ first rises through zero at 1.40 eV, but with an ε₂ of 14 that is too damped to count as a plasmon. The lowest zero that is sharp, or has little loss, is the plasmon at 16.60 eV.", "Up to 8 eV, the mean ε₂ of the transitions between bands has a local peak of 27 at 2.5 eV. It is already over 1 at 0.3 eV, the lowest energy that is looked at, so no onset is given. A clear window, in which it stays under 1 just above the plasmon, is looked for only where the plasmon lies under 5 eV.", "Between 0.5 and 5 eV, a small sphere of it in water absorbs with its most prominent peak at 1.51 eV, where its cross-section for each volume is 11 μm² per μm³ and ε is 3.4 + 11i for the polarisation that absorbs most. By 5 eV that cross-section has risen further, to 73. The sphere's plasmon needs ε₁ near −3.5 and a small ε₂.", "From 7.15 eV to 7.31 eV, ε₁ is negative for one polarisation and positive for another, and that is the widest of several such stretches. But to count as hyperbolic it has to be larger in size than ε₂ in both, and no such range is 0.05 eV wide. Within that stretch it comes nearest at 7.24 eV, where ε is −1.1 + 6.0i across c and 0.13 + 5.6i along c."]}, "run_times": {"this_property": ["r²SCAN single point with independent-particle optics (8 atoms, 864 k-points, 66 empty bands, k·p interpolation between the k-points, spin-polarised): 3.5 min on 16 vCPUs (Intel Xeon)."]}}